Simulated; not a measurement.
{"material": "amorphous SiO₂/largely crystalline HfO₂ with an oxide layer of 75% Tb and 25% Ca", "family": "dipole layers between amorphous silica and largely crystalline hafnia", "design": {"dopant": "Tb", "codopant": "Ca", "share": 25}, "added_cations_1e14_per_cm2": {"Ca": 1.81, "Tb": 5.44}, "method": "Learned potentials made this structure. NEP89 quenched the two films, and PET-MAD relaxed them, and then, with every mass set to 25 u, melted the middle of the stack at 5000 K, held it at 3200 K for 4.5 ps, cooled it to 1400 K in 9 ps and then to 100 K, and relaxed it. r²SCAN in our DFT code at 500 eV (PAW, Γ point, dipole correction) then relaxed it for up to 12 steps, towards 0.12 eV/Å. Atoms tagged 0 stayed where the potentials put them, and those tagged 2 moved as one body. The undoped stacks' and crystalline oxides' values were calculated beforehand in our DFT code, with the same PAW files. A threshold shift is the vacuum step of a blank, which is the same stack with a layer of HfO₂, less this stack's. The learned potential is poor for open 4f shells, so it melted Y in place of Tb, and only the DFT relaxation tells the two apart. There Tb is trivalent, with its 4f electrons held in the core, so their levels are left out of the gap.", "check_against_measurements": "This method missed its check: for six elements, differences between mean shifts were 0.32 V off, where 0.25 was allowed and predicting no change gives 0.44. That supports a large change's direction, and not its size. The other quantities are unchecked. No measured shift was compared for Ca. No measured shift was compared for Tb.", "limits": "There is no silicon channel, gate metal or fixed charge, and the layer was put at the interface by hand. The potentials have no explicit long-range electrostatics. PET-MAD's energies favour large dipoles more than r²SCAN's do, so it probably exaggerates differences between layers. The slab's free faces can set its gap. The melt's height is fixed by an assumed volume for each oxide, which the added thickness mostly repeats.", "note": "This is one small glass. Its step scatters from glass to glass by 0.6 to 1.2 V, depending on the layer, so only the mean of many is a prediction. A state's shares are as our DFT code divides it among the atoms, and another division would give other shares.", "caution": "Some of these results are doubtful; see the notes after them.", "zero_of_the_shifts": "The blank only adds HfO₂ to HfO₂, which should shift nothing, yet its vacuum step lies 0.26 ± 0.05 V from that of the stack with no layer, for an unknown cause. So the zero of these shifts is unsure by about that much, and those from the blank were mostly more negative than the measured ones.", "threshold_shift_of_all_cells_V": {"mean": -0.544, "standard_error": 0.074, "cells": 127, "mean_from_the_stack_with_no_layer": -0.282}, "r2SCAN": {"vacuum_step_hafnia_less_silica_eV": -1.682, "slab_gap_eV": 4.095, "highest_filled_state_shares": {"O": 0.95, "Si": 0.03, "Hf": 0.01, "Ca": 0.0, "Tb": 0.01}, "lowest_empty_state_shares": {"O": 0.39, "Si": 0.0, "Hf": 0.6, "Ca": 0.0, "Tb": 0.01}, "threshold_shift_V": 0.097, "largest_force_left_eV_per_angstrom": 0.083, "dopants": {"Ca": {"effective_coordination_number": 4.69, "oxygen_bond_angstrom": 2.348, "share_of_its_oxygens_on_Si": 0.7, "share_of_its_oxygens_on_Hf": 0.4}, "Tb": {"effective_coordination_number": 5.16, "oxygen_bond_angstrom": 2.257, "share_of_its_oxygens_on_Si": 0.6, "share_of_its_oxygens_on_Hf": 0.44}}, "Si_O_Si_bridges": 40, "oxygens_on_one_Si": 16, "O_O_bonds": 0}, "structure_from_the_learned_potentials": {"cell_angstrom": [10.5, 10.5, 29.0], "elements": "O O Si O O O O Si O O O Si O O O Si O Si Si O O O O O O O Si O Si Si O O O Si O O Si O Si O Si O O O O Si O O Si O Si O O O O Si O O Si O O Si Si O O Si Si O Si Si O O O Hf O Hf O Hf Hf Hf Hf Hf O O O O O Hf O O O O O O O Hf O Hf O Hf O Hf O O Hf O Hf O Hf O O O Hf O O O O Hf O O O O O Hf O Hf Hf O O O Hf O Hf O O O O Hf O Hf O O O O Ca O Tb O Tb O Tb Tb O O Tb Tb O O O O O Ca O", "tags": "0111011001111001111101001101100101010000011001100000110001111011000011011112221212222212111212112221222111221211112221221212112112111111222221211111111111111111111", "positions_angstrom": [[8.967, 6.445, 8.236], [5.621, 7.238, 17.587], [9.259, 1.264, 12.252], [5.013, 6.702, 9.885], [9.405, 0.626, 8.123], [8.839, 6.369, 12.749], [9.342, 5.063, 10.424], [9.169, 3.607, 6.368], [5.308, 5.463, 5.409], [4.579, 4.426, 14.496], [9.55, 3.786, 13.881], [9.385, 4.387, 15.324], [1.696, 8.121, 11.932], [7.286, 8.563, 8.0], [1.901, 3.538, 7.649], [9.155, 7.058, 14.217], [7.241, 0.363, 9.34], [2.021, 4.302, 9.095], [8.819, 10.483, 9.458], [4.288, 8.316, 11.806], [4.008, 9.13, 7.489], [3.628, 4.702, 9.175], [6.119, 5.39, 7.841], [0.86, 5.498, 8.91], [2.841, 9.552, 9.829], [6.12, 2.546, 10.404], [3.455, 10.267, 8.485], [8.462, 2.616, 11.691], [2.846, 9.052, 11.358], [6.698, 5.622, 6.29], [3.082, 10.198, 5.327], [9.343, 0.353, 10.918], [2.336, 0.606, 7.661], [5.358, 2.92, 14.351], [7.866, 4.524, 5.942], [7.827, 7.6, 14.98], [9.377, 0.523, 6.496], [7.292, 7.122, 5.934], [1.704, 3.716, 6.047], [3.676, 7.601, 5.194], [1.979, 0.696, 6.066], [6.334, 6.927, 12.305], [7.008, 4.811, 11.286], [3.804, 6.419, 7.373], [4.608, 0.813, 9.007], [3.341, 5.17, 13.574], [5.747, 0.227, 11.422], [8.884, 2.026, 6.043], [8.414, 7.812, 8.911], [9.402, 3.874, 7.953], [4.685, 5.792, 8.564], [0.396, 0.261, 5.918], [1.606, 3.539, 10.447], [6.05, 2.521, 15.757], [2.661, 4.949, 5.484], [9.754, 5.168, 8.858], [0.123, 4.007, 5.685], [0.26, 1.861, 12.386], [6.962, 3.244, 11.602], [3.994, 5.682, 12.179], [7.796, 7.307, 10.331], [7.172, 8.71, 6.366], [7.702, 6.261, 11.545], [2.169, 4.06, 13.396], [8.358, 9.813, 5.997], [4.127, 9.036, 5.872], [3.829, 6.07, 5.791], [2.122, 2.226, 5.49], [4.921, 6.833, 11.497], [5.902, 0.965, 10.018], [5.762, 9.239, 5.7], [9.424, 8.969, 9.307], [0.357, 6.937, 19.871], [4.017, 2.958, 18.442], [5.146, 9.667, 18.166], [3.777, 9.45, 22.272], [0.275, 5.569, 23.752], [2.024, 1.614, 23.375], [3.775, 8.204, 17.83], [7.272, 4.206, 22.282], [5.477, 5.781, 19.636], [2.025, 6.866, 23.38], [9.015, 5.616, 21.8], [7.277, 8.014, 23.806], [9.012, 0.365, 21.788], [0.274, 8.012, 23.802], [2.298, 9.582, 18.571], [0.274, 4.203, 22.277], [7.471, 9.795, 20.101], [2.966, 10.255, 12.493], [5.85, 2.027, 18.384], [5.527, 8.336, 21.991], [5.294, 4.613, 17.967], [2.023, 5.615, 21.796], [0.052, 9.755, 19.896], [0.405, 8.36, 18.362], [7.272, 2.761, 23.804], [7.274, 9.452, 22.272], [9.021, 3.09, 21.988], [8.912, 6.123, 19.75], [9.024, 8.336, 21.988], [0.273, 9.451, 22.273], [7.269, 0.319, 23.746], [0.453, 4.416, 20.151], [7.004, 8.662, 18.496], [0.134, 1.833, 20.152], [9.02, 1.615, 23.374], [5.523, 3.089, 21.99], [1.768, 0.765, 19.735], [5.526, 5.618, 21.798], [6.245, 10.191, 15.149], [1.558, 0.38, 14.697], [0.088, 3.26, 18.479], [3.408, 1.764, 19.838], [3.776, 0.316, 23.745], [2.026, 3.086, 21.985], [0.275, 2.759, 23.797], [8.997, 0.601, 19.7], [5.522, 0.366, 21.786], [3.775, 8.01, 23.802], [10.45, 3.724, 16.386], [2.025, 8.336, 21.988], [7.197, 4.552, 20.054], [5.526, 6.865, 23.384], [7.687, 10.247, 17.389], [1.99, 0.194, 16.58], [5.522, 1.612, 23.375], [8.941, 7.795, 18.288], [3.82, 4.458, 20.125], [0.266, 0.318, 23.745], [5.692, 0.694, 16.845], [9.184, 4.832, 18.33], [2.056, 5.692, 19.612], [8.833, 2.111, 18.412], [3.76, 7.034, 19.576], [1.216, 1.55, 17.893], [7.271, 5.569, 23.762], [9.023, 6.866, 23.384], [3.771, 2.758, 23.804], [3.775, 4.202, 22.279], [2.022, 0.363, 21.792], [2.132, 4.201, 18.121], [3.774, 5.568, 23.754], [7.063, 7.092, 19.859], [1.598, 5.311, 16.135], [10.006, 5.977, 15.14], [5.146, 10.191, 13.263], [2.79, 6.422, 14.468], [1.744, 8.572, 14.044], [6.35, 3.078, 13.094], [8.564, 9.782, 15.295], [2.212, 1.759, 13.18], [7.873, 4.596, 15.898], [10.104, 8.366, 14.146], [0.032, 4.077, 11.942], [7.311, 3.596, 17.854], [8.668, 0.52, 13.533], [1.881, 6.986, 17.753], [3.714, 1.396, 16.94], [4.33, 1.739, 13.906], [0.199, 9.555, 16.739], [6.218, 6.068, 15.652], [3.128, 8.998, 16.039]]}, "structure_after_r2SCAN": {"cell_angstrom": [10.5, 10.5, 29.0], "elements": "O O Si O O O O Si O O O Si O O O Si O Si Si O O O O O O O Si O Si Si O O O Si O O Si O Si O Si O O O O Si O O Si O Si O O O O Si O O Si O O Si Si O O Si Si O Si Si O O O Hf O Hf O Hf Hf Hf Hf Hf O O O O O Hf O O O O O O O Hf O Hf O Hf O Hf O O Hf O Hf O Hf O O O Hf O O O O Hf O O O O O Hf O Hf Hf O O O Hf O Hf O O O O Hf O Hf O O O O Ca O Tb O Tb O Tb Tb O O Tb Tb O O O O O Ca O", "tags": "0111011001111001111101001101100101010000011001100000110001111011000011011112221212222212111212112221222111221211112221221212112112111111222221211111111111111111111", "positions_angstrom": [[8.967, 6.445, 8.236], [5.152, 7.563, 17.221], [9.132, 1.5, 12.115], [4.909, 6.816, 9.814], [9.405, 0.626, 8.123], [8.601, 6.611, 12.566], [9.274, 5.086, 10.367], [9.169, 3.607, 6.368], [5.308, 5.463, 5.409], [4.405, 4.628, 14.233], [9.002, 4.125, 13.575], [8.902, 4.751, 15.012], [1.488, 8.181, 11.82], [7.286, 8.563, 8.0], [1.901, 3.538, 7.649], [8.82, 7.405, 13.979], [7.262, 0.393, 9.429], [2.032, 4.295, 9.101], [8.845, 10.511, 9.486], [4.094, 8.433, 11.735], [4.008, 9.13, 7.489], [3.636, 4.698, 9.182], [6.119, 5.39, 7.841], [0.86, 5.498, 8.91], [2.707, 9.517, 9.707], [5.945, 2.626, 10.262], [3.455, 10.267, 8.485], [8.27, 2.688, 11.396], [2.639, 9.091, 11.236], [6.698, 5.622, 6.29], [3.082, 10.198, 5.327], [9.46, 0.464, 10.898], [2.336, 0.606, 7.661], [5.156, 3.134, 14.094], [7.866, 4.524, 5.942], [7.478, 7.96, 14.689], [9.377, 0.523, 6.496], [7.292, 7.122, 5.934], [1.704, 3.716, 6.047], [3.676, 7.601, 5.194], [1.979, 0.696, 6.066], [6.061, 6.957, 12.277], [6.844, 4.933, 11.074], [3.804, 6.419, 7.373], [4.608, 0.813, 9.007], [3.138, 5.412, 13.454], [5.683, 0.34, 11.45], [8.884, 2.026, 6.043], [8.414, 7.812, 8.911], [9.402, 3.874, 7.953], [4.685, 5.792, 8.564], [0.396, 0.261, 5.918], [1.689, 3.518, 10.497], [5.812, 2.763, 15.522], [2.661, 4.949, 5.484], [9.754, 5.168, 8.858], [0.123, 4.007, 5.685], [0.044, 2.244, 12.364], [6.815, 3.365, 11.411], [3.685, 5.821, 11.98], [7.607, 7.379, 10.249], [7.172, 8.71, 6.366], [7.421, 6.386, 11.467], [1.896, 4.373, 13.364], [8.358, 9.813, 5.997], [4.127, 9.036, 5.872], [3.829, 6.07, 5.791], [2.122, 2.226, 5.49], [4.687, 6.949, 11.399], [5.886, 1.008, 10.015], [5.762, 9.239, 5.7], [9.401, 8.969, 9.382], [-0.103, 7.337, 19.441], [3.513, 3.321, 18.118], [4.718, 9.981, 17.851], [3.224, 9.802, 21.829], [-0.278, 5.921, 23.309], [1.471, 1.966, 22.932], [3.32, 8.548, 17.445], [6.719, 4.558, 21.839], [4.987, 6.138, 19.213], [1.472, 7.218, 22.937], [8.462, 5.969, 21.358], [6.724, 8.366, 23.364], [8.46, 0.718, 21.346], [-0.278, 8.364, 23.36], [1.851, 9.936, 18.179], [-0.279, 4.555, 21.834], [6.925, 10.088, 19.731], [2.699, 10.406, 12.226], [5.369, 2.408, 18.158], [4.974, 8.688, 21.548], [4.738, 4.962, 17.564], [1.47, 5.968, 21.354], [-0.494, 10.121, 19.4], [-0.046, 8.723, 17.911], [6.719, 3.113, 23.362], [6.721, 9.804, 21.829], [8.468, 3.442, 21.546], [8.485, 6.466, 19.316], [8.471, 8.688, 21.545], [-0.28, 9.803, 21.831], [6.716, 0.671, 23.304], [-0.132, 4.827, 19.718], [6.566, 8.945, 18.128], [-0.417, 2.175, 19.687], [8.467, 1.968, 22.932], [4.97, 3.442, 21.548], [1.218, 1.108, 19.301], [4.973, 5.97, 21.356], [5.937, 10.439, 15.075], [1.386, 0.816, 14.258], [-0.438, 3.601, 18.076], [2.849, 2.112, 19.466], [3.223, 0.668, 23.302], [1.473, 3.439, 21.543], [-0.278, 3.112, 23.355], [8.398, 0.926, 19.195], [4.969, 0.719, 21.344], [3.222, 8.363, 23.36], [9.958, 4.019, 16.014], [1.472, 8.689, 21.545], [6.66, 4.897, 19.619], [4.973, 7.217, 22.942], [7.429, 10.653, 17.298], [1.651, 0.645, 16.148], [4.969, 1.964, 22.932], [8.496, 8.121, 17.815], [3.299, 4.82, 19.714], [-0.287, 0.671, 23.302], [5.292, 1.057, 16.671], [8.68, 5.205, 17.88], [1.558, 6.063, 19.188], [8.312, 2.517, 17.975], [3.256, 7.387, 19.183], [0.771, 1.936, 17.45], [6.718, 5.922, 23.32], [8.47, 7.219, 22.941], [3.218, 3.111, 23.362], [3.222, 4.555, 21.836], [1.468, 0.716, 21.349], [1.632, 4.555, 17.743], [3.221, 5.921, 23.311], [6.617, 7.42, 19.461], [1.212, 5.56, 15.75], [9.649, 6.299, 14.886], [4.815, 10.34, 13.216], [2.758, 6.692, 14.375], [1.375, 9.021, 13.837], [6.212, 3.246, 12.901], [8.265, 10.118, 15.111], [2.147, 2.095, 12.448], [7.383, 5.045, 15.496], [9.749, 8.702, 13.856], [-0.101, 4.425, 12.0], [6.791, 3.996, 17.428], [8.458, 0.834, 13.389], [1.428, 7.348, 17.314], [3.351, 1.788, 16.579], [4.101, 1.983, 13.618], [-0.116, 9.91, 16.254], [5.748, 6.521, 15.176], [2.811, 9.414, 15.65]]}, "notes_on_the_results": {"known_limit": "Where our DFT code holds a lanthanide's 4f shell in the core, it uses pslibrary's PAW files with an added f projector. That projector was set by agreement with VASP, so a repeat in VASP isn't wholly independent. "}, "run_times": ["melt and quench of 2 cells with the learned potential PET-MAD, 64 runs (163 atoms): 2,043 to 5,479 s each on 4 vCPUs (AMD EPYC, Intel Xeon).", "r²SCAN relaxation in our DFT code, 127 runs (163 atoms): 131 to 1,026 s each on 16 vCPUs (AMD EPYC, Intel Xeon).", "HSE06 single point in our DFT code, 4 runs (163 atoms): 568 to 912 s each on 16 vCPUs (AMD EPYC, Intel Xeon)."]}